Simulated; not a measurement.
{"formula": "V6PdSi", "space_group": "Pm-3", "property": "electric field gradients and quadrupole couplings", "method": {"name": "r²SCAN", "program": "dft", "known_error": "In our tests on 74 crystals, none a known magnet or with a U, 83 quadrupole couplings lay typically 10% from the measured ones, but small ones can be far off, and in four salts with nearly degenerate d orbitals Fe's Mössbauer splittings were mostly 1.6 to 3 times too large."}, "notes": ["The gradients are for atoms at rest. Vzz is the tensor's principal value of largest size. A coupling is the size of eQVzz/h, for the isotope's tabulated quadrupole moment Q (Stone, IAEA, INDC(NDS)-0833, 2021).", "The gradients are those of the magnetic state, whose order, uneven filling of the orbitals or slight distortion can give a site a gradient or an asymmetry that the structure's symmetry forbids. Where it makes a site's atoms differ, the largest is given. An NQR line leaves out the hyperfine field of that order, which would split it."], "caution": "Some of these results are doubtful; see the notes after them.", "values": {"sites": {"V": {"Vzz_1e21_V_per_m2": -1.7, "asymmetry": 0.92, "Vzz_axis": "along ⟨100⟩", "isotope": "51V", "quadrupole_coupling_size_MHz": 2.14, "highest_NQR_line_MHz": 0.417}, "Pd": {"Vzz_1e21_V_per_m2": 0.0}, "Si": {"Vzz_1e21_V_per_m2": 0.0}}}, "structure": {"cell": {"a": 4.734}, "sites": [["V", "6f", 0.2546, 0, 0.5], ["Pd", "1a", 0, 0, 0], ["Si", "1b", 0.5, 0.5, 0.5]], "relaxed_in": "r²SCAN", "starting_structure": "a calculated one from the Open Quantum Materials Database"}, "ground_state": {"method": "r²SCAN", "program": "dft", "energy_above_hull_meV_per_atom": 32, "magnetic_order": "ferromagnetic", "kind_of_order_is_decided_in_this_method": false}, "notes_on_the_results": {"notes": ["By Löwdin's projections, V's d orbitals hold 4.02 electrons, and dxy + dx²−y² − (dxz + dyz)/2 − dz² is +0.16, with z along the axis of Vzz. These counts move charge from anions to cations, so they compare only between sites with like neighbours, and to about 0.03 electron. A positive imbalance makes Vzz more positive, but uneven p orbitals, which aren't counted, often outweigh it.", "Where the asymmetry is near 1, Vzz's sign and axis say little.", "The remaining notes are on the crystal's structure and ground state.", "The magnetic order is undecided, since the lowest states are too close to rank with confidence. DFT often gives a metal weak moments that the real one lacks, so this one's may not be real."]}, "run_times": {"this_property": ["r²SCAN single point with electric field gradients, 2 runs (8 atoms, spin-polarised): 19 s (2,000 k-points) and 32 s (3,456 k-points) on 16 vCPUs (AMD EPYC).", "r²SCAN single point (8 atoms, 864 k-points, spin-polarised): 37 s on 4 vCPUs (AMD EPYC).", "Together these used 16 vCPU-minutes."]}}